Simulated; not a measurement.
{"formula": "IrPd4Zn5", "space_group": "P4/mmm", "property": "optical response and colour of a metal", "method": {"name": "r²SCAN", "program": "dft", "known_error": "In our tests on 21 metals, its reflectance near 633 nm missed the measured one by 4 percentage points in the median, but by 19 to 28 in copper, TiN and AuAl₂, and in an earlier test by 38 in VN."}, "notes": ["The spectrum is that of independent particles, without local fields or spin–orbit coupling. The free electrons' damping isn't calculated, but taken as 0.1 eV. The transitions between bands are smeared by 0.1 eV, and their lifetimes, which would smooth peaks and dips, are left out.", "A reflectance is a flat surface's at normal incidence, and the colour is that of its mirror reflection in daylight. They and ε are means over polarisations. The film is free-standing and has that mean ε, and the sunlight is AM1.5G. The sphere is far smaller than the wavelength, and a value for a range is a mean over photon energy.", "The lowest plasmon is taken as the first energy at which ε₁ rises through zero with an ε₂ under 2, or under 5 if that zero is sharp."], "values": {"unscreened_plasma_energy_of_free_electrons_eV": 5.75, "least_unscreened_plasma_energy_over_polarisations_eV": 4.67, "polarisation_of_plasmon_and_onset": "across c", "lowest_plasmon_eV": null, "interband_onset_eV": null, "reflectance_percent": {"450 nm": 48, "550 nm": 56, "633 nm": 61, "650 nm": 61}, "permittivity_at_633_nm": {"ε1": -7.1, "ε2": 14}, "interband_ε2": {"0.5 eV": 47, "0.75 eV": 28, "1 eV": 26, "1.25 eV": 22, "1.5 eV": 18, "2 eV": 13, "3 eV": 9.9, "5 eV": 6.7}, "plasmonic_quality_−ε1/ε2_at_633_nm": 0.5, "colour_CIELAB": {"L*": 79, "a*": 3, "b*": 8, "C*": 8}, "sunlight_absorbed_by_an_opaque_piece_percent": 36, "daylight_through_a_10_nm_film_percent": 35, "width_of_hyperbolic_range_eV": 0.0, "absorption_of_a_small_sphere_in_water_um2_per_um3": {"400 to 700 nm": 23, "700 to 1350 nm": 5.5}, "mean_interband_ε2_from_800_to_2500_nm": 26}, "structure": {"cell": {"a": 3.056, "c": 14.793}, "sites": [["Ir", "1a", 0, 0, 0], ["Pd", "2g", 0, 0, 0.2007], ["Pd", "2g", 0, 0, 0.4001], ["Zn", "1d", 0.5, 0.5, 0.5], ["Zn", "2h", 0.5, 0.5, 0.097], ["Zn", "2h", 0.5, 0.5, 0.2992]], "relaxed_in": "r²SCAN", "starting_structure": "a calculated one from the Alexandria database"}, "ground_state": {"method": "r²SCAN", "program": "dft", "energy_above_hull_meV_per_atom": 11, "magnetic_order": "none"}, "notes_on_the_results": {"notes": ["The free electrons' plasma energy is 5.75 eV (6.2 across c and 4.7 along c). The plasmon is given for light polarised across c, where the crystal conducts best. That polarisation's ε₁ first rises through zero at 4.12 eV, but with an ε₂ of 5.5 that is too damped to count as a plasmon. That polarisation has no plasmon up to 24 eV.", "Up to 8 eV, the mean ε₂ of the transitions between bands has a local peak of 6.8 at 4.9 eV. For light polarised across c, the ε₂ of the transitions between bands is already over 1 at 0.3 eV, the lowest energy that is looked at, so no onset is given.", "At 633 nm, by axis, ε is −9.4 + 13i across c and −2.3 + 15i along c. Depending on the polarisation, it reflects 65% across c and 53% along c, a contrast of 12 points.", "Between 0.5 and 5 eV, a small sphere of it in water absorbs with its most prominent peak at 4.04 eV, where its cross-section for each volume is 57 μm² per μm³ and ε is −0.42 + 5.9i. The sphere's plasmon needs ε₁ near −3.5 and a small ε₂.", "From 5.71 eV to 6.20 eV, ε₁ is negative for one polarisation and positive for another, and that is the widest of several such stretches. But to count as hyperbolic it has to be larger in size than ε₂ in both, and no such range is 0.05 eV wide. Within that stretch it comes nearest at 5.83 eV, where ε is 0.31 + 6.2i across c and −0.32 + 6.6i along c."]}, "run_times": {"this_property": ["r²SCAN single point with independent-particle optics (10 atoms, 392 k-points, 148 bands, k·p interpolation between the k-points): 1.9 min on 4 vCPUs (AMD EPYC)."]}}